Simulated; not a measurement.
{"formula": "TaVO5", "space_group": "P2_1/c", "property": "point defect", "of": {"defect": "interstitial Ta"}, "method": {"name": "r²SCAN supercell at one k-point, searched from several starting structures in PBEsol, relaxed in VASP, given its energies by single points in our DFT code, corrected for its size, and set against HSE06's band edges", "program": "VASP 6.6.1 for the supercells' structures, with our DFT code for their energies, our DFT code for the band edges and the permittivity, and pydefect 0.10.1 for the correction", "known_error": "This sort of defect wasn't checked systematically, but donors' levels deeper than 0.1 eV were 0.4 eV from measured ones on average, and anion vacancies' 0.6 eV; formation energies were 0.5 eV off for Schottky and Frenkel pairs, nearly all in halides, and a like calculation of neutral oxygen vacancies was 0.8 eV off. All those tests but the oxygen vacancies' had VASP's energies for the supercells, and not our DFT code's. The cells weren't relaxed again in our DFT code, which would usually change the energies only slightly. A capture's relaxation and emission peak are more sensitive to that."}, "notes": ["Charges from +5 to +1 were calculated, in a supercell of 112 atoms whose images lie 11.1 Å apart. There, at one mean-value k-point, away from Γ, VASP relaxed 14 defect structures with PBEsol, and then, with r²SCAN, the best at each charge that the defect held. A relaxation stops, often at its first step in the second functional, once it is predicted to gain under 4 meV more in the first or 8 meV in the second, and that gain is counted. One that runs out of steps may have up to 50 meV left. The size correction (after Kumagai and Oba) uses a static permittivity of 25 to 44 by axis.", "Each charge's spin was chosen at a k-point that splits degenerate levels, and in PBEsol unless another came close there, so a higher one may be the true one. Only its likeliest places were calculated, so a lower one may have been missed. Only the nearest neighbours are listed, so longer bonds may be left out. In such a compound of Ta and V, HSE06's gap may be too wide as well as too narrow, and the levels' depths err with it. The edges' error also passes into the formation energies of charged states, and of those with a shallow or localised carrier.", "The remaining notes are on the crystal's structure and ground state.", "In our tests on thirteen oxides of pentavalent V, the gap in r²SCAN was from 13% narrower than the measured one to 30% wider, and more often wider."], "caution": "Some of these results are doubtful; see the notes after them.", "values": {"host_band_gap_eV": 3.6, "stable_charges": [5, 4, 3], "further_charges_may_be_stable": true, "transition_levels": [{"charges": "+5/+4", "above_valence_band_eV": 2.75, "below_conduction_band_eV": 0.86, "kind": "electron localised at the defect"}, {"charges": "+4/+3", "above_valence_band_eV": null, "below_conduction_band_eV": null}], "formation_energy_with_fermi_level_at_valence_band_top_eV": {"+5": -11.06, "+4": -8.31, "+3": null}, "formation_energy_with_fermi_level_in_mid_gap_eV": -2.05, "growth_for_these_energies": {"favours_the_defect": "most", "chemical_potentials_from_elements_at_0_K_eV": {"Ta": -5.55}, "in_equilibrium_with": ["solid Ta₉VO₂₅ from the Materials Project", "solid V₆O₁₁ from the Materials Project"]}, "opposite_growth": {"chemical_potentials_from_elements_at_0_K_eV": {"Ta": -8.41}, "in_equilibrium_with": ["O₂ gas at 1000 K and 1 bar", "solid V₂O₅ from our own calculations"], "adds_to_formation_energy_eV": 2.86}, "unpaired_electrons": {"+5": 0, "+4": 1}, "capture_of_a_carrier": {"charge_before": 4, "captures": "hole", "zero_phonon_line_eV": 2.75, "relaxation_energy_eV": 1.17, "mean_phonon_energy_meV": 88, "huang_rhys_factor": 13.3, "classical_barrier_to_nonradiative_capture_eV": 0.53, "emission_peak_if_radiative_eV": 1.58, "emission_width_at_300_K_eV": 0.78}}, "structure": {"cell": {"a": 13.778, "b": 5.53, "c": 13.901, "beta": 120.34}, "sites": [["Ta", "4e", 0.0587, 0.2472, 0.3578], ["Ta", "4e", 0.4413, 0.7486, 0.7991], ["V", "4e", 0.1544, 0.7406, 0.562], ["V", "4e", 0.3457, 0.2424, 0.9076], ["O", "4e", 0.0054, 0.5197, 0.2604], ["O", "4e", 0.0768, 0.7452, 0.1268], ["O", "4e", 0.1194, 0.5251, 0.9724], ["O", "4e", 0.128, 0.0237, 0.9925], ["O", "4e", 0.2045, 0.248, 0.3654], ["O", "4e", 0.2953, 0.7425, 0.1611], ["O", "4e", 0.3749, 0.522, 0.3669], ["O", "4e", 0.378, 0.0234, 0.3509], ["O", "4e", 0.423, 0.2371, 0.5499], ["O", "4e", 0.4971, 0.0192, 0.757]], "relaxed_in": "r²SCAN", "starting_structure": "a calculated one from the Materials Project"}, "ground_state": {"method": "r²SCAN", "program": "our DFT code", "energy_above_hull_meV_per_atom": 0, "magnetic_order": "none"}, "notes_on_the_results": {"notes": ["Aligned by the mean electrostatic potential, HSE06's valence-band top lies 0.67 eV below r²SCAN's, and its conduction-band bottom 0.35 eV above r²SCAN's, whose gap is 2.58 eV with the supercell's settings. These values leave out spin–orbit coupling, which hardly changes the ground state's gap. Unless it is said below, a deep level stays put while those edges move, so its depth changes by that edge's shift.", "The formation energies and levels are from single points in our DFT code with r²SCAN, at the same k-point, on the structures that VASP relaxed: the perfect cell's and the defect's at charges of +5, +4 and +3, and also as the trapped electron distorts it. The elements' energies are our DFT code's too, as the chemical potentials are. The structures, the spins, the orbitals that decide which states count, the band masses and the relaxation that follows a capture are VASP's. So are r²SCAN's own gap and band edges above, and the energy by which the perfect crystal traps a carrier, which therefore compares only roughly with the energies here.", "At the level (+5/+4) the electron is localised on a single V (one with 4 O neighbours). Its energy is taken from the orbital that it fills, in the distorted cell with that orbital empty, since r²SCAN would spread it out, and moves with the conduction-band bottom from r²SCAN to HSE06. The level (+4/+3) isn't given: a further electron may well be held like the one before it, but this method can't show how deeply. It isn't known whether the defect can turn negative.", "At a charge of +5, it has 6 O at 1.89 to 2.21 Å, and one O atom has moved 1.2 Å towards it. At a charge of +4 the defect has the localised electron. 78% of its orbital is on one V, with 7% on one O nearby. The V's 4 bonds to O, of 1.68 to 1.84 Å, lengthen by between 0.02 and 0.11 Å.", "From its element at 0 K, whatever else that would form, it costs 5.55 eV less.", "At a charge of +4 the defect can capture a hole from the valence-band top, which frees 2.75 eV. The atoms then move, by 3.3 amu^½ Å in mass-weighted distance, and give 1.17 eV to phonons, so the emission peaks at 1.58 eV. Of that relaxation, 0.40 eV is the correction for the cell's size, mostly for the ions' polarisation beyond it. The motion and its forces are only those within the cell. By the forces that set off that motion, the phonons' mean energy is 88 meV, and so the Huang–Rhys factor is 13. That makes the band 0.75 eV wide at half its height in the cold, and 0.78 eV at 300 K. The two states' parabolas cross 0.53 eV up, which is the classical barrier to capture without light. Any error in HSE06's gap passes into these energies. Stiff modes rule the phonons' mean energy, so the Huang–Rhys factor is a lower bound. This isn't the light of a transition within Ta's own d or f shells, which wasn't calculated. The hole is taken from its band's edge, though by this method it first traps itself in this crystal, by 0.56 eV, which would lower the zero-phonon line by as much. In our tests in GaN, this method's emission peaks were 0.15 to 0.9 eV too low.", "Where Ta has a partly filled d or f shell, its levels are less sure, since r²SCAN misplaces such a shell. At a charge of +5 the correction for the cell's size is 1.3 eV. It takes the charge as a point, and hasn't been tested here at so high a charge, so what rests on that state is less sure than usual.", "These further numbers aren't settled. By r²SCAN's own states, at +5, +4 and +3, without the trapped one, the metastable (+4/+3) lies 0.40 eV below the conduction-band bottom.", "By this method an electron also traps itself in the perfect crystal, by 0.20 eV, so no more than the rest of its depth binds it to the defect. Whether a charge more negative than +3 is stable isn't known, since that turns on an energy that this method can't give.", "These numbers aren't settled, and are only for information. With the Fermi level at the valence-band top, the formation energy came out at −4.89 eV or less at a charge of +3, −1.39 eV or less at +2, 2.17 eV or less at +1 and 5.76 eV or less at 0. A bound isn't a run's energy, but that of the next charge with a weakly bound carrier added.", "O₂ is taken as no richer than at 1000 K and 1 bar, and all else is at 0 K. With the Fermi level less than 2.21 eV above the valence-band top its energy is below zero, so it would form until it had pushed the Fermi level back."]}, "run_times": {"this_property": ["Our DFT code, HSE06 single point (56 atoms, 8 k-points): 3.6 min on 32 vCPUs (AMD EPYC).", "Our DFT code, r²SCAN single point with band energies (56 atoms, 30 k-points, bands at 4 k-points): 22 s on 16 vCPUs (AMD EPYC).", "Our DFT code, r²SCAN single point with band energies (56 atoms, 30 k-points, bands at 12 k-points): 3.0 min on 4 vCPUs (Intel Xeon).", "Our DFT code, r²SCAN DFPT Γ-point phonons, permittivity and Born charges with their ground state (56 atoms, 16 k-points, further k-points of its own for the field's response): 8.1 min on 16 vCPUs (AMD EPYC).", "pydefect, finite-size charge corrections, 26 runs: 2 to 5 s each on 4 vCPUs, summing to 71 s.", "Our DFT code, r²SCAN single point, 5 runs (1 k-point): from 56 s (112 atoms) to 5.0 min (113 atoms, spin-polarised, charged cell) on 4 vCPUs (Intel Xeon), summing to 13 min.", "Its runs, timed or not, include those on the perfect crystal, and any on an element, but not those behind its hull of competing phases."]}}